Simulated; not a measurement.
{"formula": "FeCuAl2", "space_group": "P4/mmm", "property": "plasma frequency and Fermi velocity", "method": {"name": "r²SCAN", "program": "The DFT code and BoltzTraP2 26.3.1", "known_error": "In our tests on 28 metals, its plasma frequencies missed the measured ones by 13% in the median and were mostly too high, most of all in the magnets Fe and FeSn, at 1.7 and 2.6 times the measured."}, "notes": ["BoltzTraP2 interpolated the bands from 468 irreducible k-points. The sums over the Fermi surface are at 300 K, without spin–orbit coupling. The plasma frequency is Drude's, unscreened. All electrons are taken to have one mean free path λ, which isn't calculated. Correlations that make electrons heavier are left out.", "These are the figures of the magnetic order that is given, and can change much with that order.", "The remaining notes are on the crystal's structure and ground state.", "r²SCAN can give a metal moments that are too large, or that the real one lacks, and can choose the wrong order."], "structure": {"cell": {"a": 2.937, "c": 5.739}, "sites": [["Fe", "1a", 0, 0, 0], ["Cu", "1b", 0, 0, 0.5], ["Al", "2h", 0.5, 0.5, 0.2339]], "relaxed_in": "r²SCAN", "starting_structure": "a calculated one from the Alexandria database"}, "values": {"plasma_frequency_eV": 4.94, "rms_fermi_velocity_1e5_m_per_s": 6.62, "resistivity_times_mean_free_path_1e-16_ohm_m2": 13.9, "lowest_plasma_frequency_eV": 2.88, "highest_plasma_frequency_eV": 5.7, "resistivity_times_mean_free_path_along_best_axis_1e-16_ohm_m2": 10.6, "resistivity_times_mean_free_path_along_worst_axis_1e-16_ohm_m2": 36.9}, "ground_state": {"method": "r²SCAN", "program": "dft", "energy_above_hull_meV_per_atom": 0, "magnetic_order": "antiferromagnetic"}, "notes_on_the_results": {"notes": ["The plasma frequency is 5.70 eV in the ab plane and 2.88 along c, with a root mean square of 4.94. On their own k-mesh, these sums have 0.26 states per eV and atom at the Fermi level.", "The resistivity times λ is 10.6 × 10⁻¹⁶ Ω m² in the ab plane and 36.9 along c, with a harmonic mean of 13.9."]}, "run_times": {"this_property": ["r²SCAN single point with band energies, 5 runs (8 atoms, 864 k-points, spin-polarised): from 8 s (bands at 84 k-points) to 16 s (bands at 320 k-points) on 16 vCPUs (AMD EPYC), summing to 60 s.", "BoltzTraP2, band interpolation and Boltzmann transport, 3 runs (8 atoms, 10 bands): from 17 s (84 irreducible k-points) to 18 s (468 irreducible k-points) on 4 vCPUs (AMD EPYC), summing to 52 s.", "Together these used 19 vCPU-minutes."]}}